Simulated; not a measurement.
{"formula": "WMoO4", "space_group": "Cmmm", "property": "shifts of the vibrations at Γ with pressure", "method": {"name": "harmonic modes at Γ, from force constants by displacements in r²SCAN+U, in cells with 2% less and more volume, with the shape and atoms relaxed, in the same magnetic order", "program": "The DFT code, with our own scripts for the modes and their slopes", "known_error": "We haven't tested a magnet's slopes against measurement, but in 14 insulators without moments, half of 62 measured slopes, all under 10 cm⁻¹ per GPa, were met within 0.4."}, "notes": ["A Grüneisen parameter is −d ln ν/d ln V, and a slope is that times the frequency over the bulk modulus, both at zero pressure and 0 K.", "In our tests, two codes' Grüneisen parameters differed by up to 0.15 for lines above 170 cm⁻¹, and mostly by up to 0.4 for those from 90 to 150, and none under 90 was compared. For a line near 90 cm⁻¹ that pressure softens fast, they were −5.9 and −4.4.", "Polar modes are taken at their transverse frequencies.", "The values leave out spin–orbit coupling.", "The remaining notes are on the crystal's structure and ground state.", "The gap in r²SCAN+U may be too narrow, but a U on Mo or W can also open a gap in a crystal that is really a metal.", "The magnetic orders were compared without spin–orbit coupling, which is strong on W, and can change which is lowest.", "r²SCAN+U can choose the wrong magnetic order, or give one to a crystal that really has none."], "caution": "Some of these results are doubtful; see the notes after them.", "structure": {"cell": {"a": 6.56, "b": 6.687, "c": 3.222}, "sites": [["W", "2a", 0, 0, 0], ["Mo", "2c", 0.5, 0, 0.5], ["O", "4g", 0.2915, 0, 0], ["O", "4j", 0, 0.1844, 0.5]], "relaxed_in": "r²SCAN+U (U = 3 eV on W and 2.7 eV on Mo)", "starting_structure": "a calculated one from the Alexandria database"}, "values": {"highest_mode_slope_cm-1_per_GPa": 3.8, "highest_mode_gruneisen_parameter": 1.13, "least_gruneisen_parameter_of_modes_from_50_cm-1": -4.2, "modes": [{"frequency_cm-1": 84, "symmetry": "B1u", "allowed_in": "infrared", "gruneisen_parameter": 0.0, "slope_cm-1_per_GPa": 0.0, "kinetic_energy_and_motion": "W 43%, Mo 37%, O 20%"}, {"frequency_cm-1": 154, "symmetry": "B1g", "allowed_in": "Raman", "gruneisen_parameter": -4.2, "slope_cm-1_per_GPa": -2.9, "kinetic_energy_and_motion": "O 100%"}, {"frequency_cm-1": 252, "symmetry": "B2u", "allowed_in": "infrared", "gruneisen_parameter": 1.7, "slope_cm-1_per_GPa": 1.9, "kinetic_energy_and_motion": "Mo 52%, W 39%"}, {"frequency_cm-1": 280, "symmetry": "B3u", "allowed_in": "infrared", "gruneisen_parameter": 0.97, "slope_cm-1_per_GPa": 1.2, "kinetic_energy_and_motion": "Mo 66%, O 23%"}, {"frequency_cm-1": 299, "symmetry": "B3u", "allowed_in": "infrared", "gruneisen_parameter": 0.4, "slope_cm-1_per_GPa": 0.5, "kinetic_energy_and_motion": "O 62%, W 33%"}, {"frequency_cm-1": 338, "symmetry": "B2u", "allowed_in": "infrared", "gruneisen_parameter": -0.05, "slope_cm-1_per_GPa": -0.1, "kinetic_energy_and_motion": "O 81%, Mo 19%"}, {"frequency_cm-1": 379, "symmetry": "B1u", "allowed_in": "infrared", "gruneisen_parameter": 2.22, "slope_cm-1_per_GPa": 3.7, "kinetic_energy_and_motion": "O 65%, Mo 35%"}, {"frequency_cm-1": 386, "symmetry": "B1g", "allowed_in": "Raman", "gruneisen_parameter": -0.08, "slope_cm-1_per_GPa": -0.1, "kinetic_energy_and_motion": "O 100%"}, {"frequency_cm-1": 485, "symmetry": "B2g", "allowed_in": "Raman", "gruneisen_parameter": 1.51, "slope_cm-1_per_GPa": 3.2, "kinetic_energy_and_motion": "O 100%"}, {"frequency_cm-1": 513, "symmetry": "B1u", "allowed_in": "infrared", "gruneisen_parameter": 1.55, "slope_cm-1_per_GPa": 3.5, "kinetic_energy_and_motion": "O 97%; stretches W–O"}, {"frequency_cm-1": 535, "symmetry": "B3g", "allowed_in": "Raman", "gruneisen_parameter": 1.44, "slope_cm-1_per_GPa": 3.4, "kinetic_energy_and_motion": "O 100%; stretches W–O"}, {"frequency_cm-1": 542, "symmetry": "B3u", "allowed_in": "infrared", "gruneisen_parameter": 2.08, "slope_cm-1_per_GPa": 4.9, "kinetic_energy_and_motion": "O 97%; stretches W–O"}, {"frequency_cm-1": 549, "symmetry": "B2u", "allowed_in": "infrared", "gruneisen_parameter": 2.18, "slope_cm-1_per_GPa": 5.2, "kinetic_energy_and_motion": "O 91%; stretches W–O"}, {"frequency_cm-1": 675, "symmetry": "Ag", "allowed_in": "Raman", "gruneisen_parameter": 1.88, "slope_cm-1_per_GPa": 5.5, "kinetic_energy_and_motion": "O 100%; stretches W–O"}, {"frequency_cm-1": 772, "symmetry": "Ag", "allowed_in": "Raman", "gruneisen_parameter": 1.13, "slope_cm-1_per_GPa": 3.8, "kinetic_energy_and_motion": "O 100%; stretches W–O"}], "bulk_modulus_GPa": 229, "percent_change_of_axes_for_1_percent_of_volume": {"a": 0.37, "b": 0.45, "c": 0.18}}, "ground_state": {"method": "r²SCAN+U", "program": "dft", "energy_above_hull_meV_per_atom": 0, "magnetic_order": "ferromagnetic"}, "notes_on_the_results": {"notes": ["Those differ slightly, which adds to the error of any difference between the runs, and can by itself fail a check.", "A separate calculation of its harmonic spectrum, by frozen waves, found no imaginary mode at its own wavevectors.", "The remaining notes are on the crystal's structure and ground state.", "The gap depends on the magnetic order: on the k-points of the final runs in r²SCAN+U, an order with opposed spins at +17.7 meV per W or Mo atom has a gap about 1.1 eV wider than the given order's.", "A U works against bonds between atoms of Mo or W, and favours moments in their place. In this crystal, atoms of Mo or W have moments, and their polyhedra share edges or faces. Not all such neighbours really bond. But if these do, their moments, their couplings and the gap may be false, and a form with shorter bonds may be more stable. An oxide may also seem much more stable than it is: of 36 with such moments, the U lowered the energy above the hull in 28, and by over 100 meV per atom in 11."]}, "run_times": {"this_property": ["r²SCAN+U relaxation in a fixed cell, 6 runs (6 atoms, 512 k-points, spin-polarised): from 8 s (1 step) to 15 s (3 steps) on 16 vCPUs (AMD EPYC), summing to 65 s.", "r²SCAN+U finite-difference Γ-point phonons with their ground state (6 atoms, 512 k-points, spin-polarised): 22 s on one H100 GPU.", "r²SCAN+U finite-difference Γ-point phonons with their ground state, 2 runs (6 atoms, 512 k-points, spin-polarised): 58 to 69 s each on 16 vCPUs (AMD EPYC).", "Together these used 51 vCPU-minutes and 22 s of an H100."]}}